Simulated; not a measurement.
{"fragment": "SiF4", "formula": "SiF4", "covered_by": "F*, 20 in the cell, or 14.8 a nm²", "face": "Mo₃Si(110)", "about": "Part of a network of reactions for the thermal atomic layer deposition of Mo3Si on itself. The slab was cut from the crystal at rev-vdW-DF2's lattice (a = 4.891 Å), and is 6.7 Å thick, with its lowest 44% of atoms held and Si outermost. In rev-vdW-DF2 it had the lowest surface energy of 15 endings of 5 low-index faces that aren't polar, each in its smallest cell, at chemical potentials midway between those of the film's equilibria with its two neighbouring solids. In rev-vdW-DF2's tests of this slab with Cl, CO and an adatom, a finer k-mesh than the energies' moved an energy of adsorption by up to 0.008 eV (0.5%), a wider cell (where the site was the same) by 0.005 eV (0.3%), and more held layers by 0.05 eV (3.1%), where the percentages are of those energies' mean size.", "method": "Plane-wave PAW DFT in our DFT code. rev-vdW-DF2 made the structures and vibrations, from starts that learned potentials proposed, and r²SCAN+rVV10, optB88-vdW and RPBE are single points on those structures. optB88-vdW is close kin to rev-vdW-DF2, so their agreement shows little. RPBE has no dispersion, so it binds large fragments too weakly, to the slab and to each other. A star marks what is adsorbed. Energies are electronic, with no zero-point energy unless they say so. PET-MAD ran with D3 dispersion. The slab is Mo48Si24, with its lowest 32 atoms held, in a cell of 1.35 nm² by 25 Å, with a dipole correction. Its k-mesh is 2×2 shifted for structures and 3×3 shifted for energies, which are extrapolated from a Gaussian smearing of 0.2 eV. Each energy had a search for lower electronic states. rev-vdW-DF2's also tested for a magnet, and the other methods have spin only where it found one. In a bond or a structure the slab's atoms are marked (s) and the layer's (l), and z is from the slab's highest atom under the layer alone. Atoms count as bonded within 1.22 times the sum of their covalent radii plus 0.1 Å, and hollows of different stacking aren't told apart. Wavenumbers are with the slab held still, so by the reduced mass the stretch of a bond to one of its atoms is too low, by up to about half where that atom is much the lighter. The layer is held still too, so the stretch of a heavy atom's bond to one of its light atoms can be several times too low. The layer's copies are spectators, and whatever the equation names is added to them. Every structure has that same count, which stay whole on the slab but are arranged anew, and its energy is taken against the layer alone, as its own search arranged it, which needn't be the lowest way. What is added can squeeze the spectators into the rest of a small cell, which can cost more than on a wide face at this coverage. Only a metal atom that is added, bare or in a complex, may bond to spectators, and not if one of its ligands is their like. Any other bond to one counts as another species, and so as another step. Whether such a layer would form, or last at a process's temperature, isn't tested here.", "the_layer_alone_in_rev-vdW-DF2": {"copies_by_their_bonds": {"F to 1 Mo and 1 Si": 13, "F to 1 Si": 7}, "it_rebuilds_the_face": "It moves atoms of the slab by up to about 1.2 Å."}, "known_errors": ["Against 9 binding energies of H, O and small molecules on Ru, Rh and Ir, derived from measurements, the mean absolute error was 0.33 eV (29% of the mean size) in rev-vdW-DF2, 0.49 (43%) in r²SCAN+rVV10, 0.33 (29%) in optB88-vdW and 0.29 (25%) in RPBE. In rev-vdW-DF2, all of them were too strong. RPBE's error is mostly that of NH₃ and two alkanes, which it binds too weakly or not at all. In rev-vdW-DF2, 7 differences between them of over 0.2 eV (0.61 on average) were 25% off, and 100% had the right sign. So rev-vdW-DF2 missed our pass mark (0.2 eV and 25%, with differences under 50% off and 85% right in sign). Trends between faces are barely tested. No measured case had a halogen, a precursor or a large ligand, or was on Mo or a compound.", "That check is of clean faces. Among spectators only two values were checked, water's binding among O on Ru and CO's barrier to burning among O on Rh (with 0.44 of a layer, against the measured 0.5), and the mean absolute error was 0.18 eV (20% of the mean size) in rev-vdW-DF2, 0.33 (37%) in r²SCAN+rVV10, 0.18 (21%) in optB88-vdW and 0.27 (30%) in RPBE. These are too few for a pass.", "A lower arrangement may exist. A fragment that is no step's reactant has seldom had such a start.", "Of 161 random states and tops on covered faces, a search twice as long from another seed found one lower by over 0.1 eV for 29 (18%), by 1.12 eV at most, and only a higher one for 25. It found one for 1 of the 2 that had none.", "In 14 random cases with no spin in the narrower cells, VASP's r²SCAN+rVV10 gave the saddles' heights over their two ends within 0.008 eV of this program's on average (1.0% of their mean size), and 0.04 eV at worst."], "search": "The learned potential PET-MAD relaxed 112 starts, and then 64 changes to the lowest. The starts brought the free molecule down onto the layer or into a hole in it, or took its poses from the clean face, so a lower form may lie behind a barrier. Some were set aside, as one of the slab's atoms left its site (5 starts). Another learned potential relaxed the lowest again. DFT relaxed 5 of the proposed structures.", "reaction": "SiF4(g) → SiF4*", "its_energy_eV": {"covered": {"rev-vdW-DF2": -0.21, "r²SCAN+rVV10": -0.27, "optB88-vdW": -0.33, "RPBE": 0.09, "range": "0.42 eV, 187% of their mean size (0.12 eV without RPBE)", "signs": "differ, but only by RPBE's"}, "clean": {"rev-vdW-DF2": -0.21, "r²SCAN+rVV10": -0.28, "optB88-vdW": -0.29, "RPBE": 0.1}}, "rise_from_the_clean_face_eV": {"rev-vdW-DF2": 0.0, "r²SCAN+rVV10": 0.01, "optB88-vdW": -0.04, "RPBE": -0.01, "range": "0.05 eV, of values near zero (0.05 eV without RPBE)", "signs": "too near zero to tell"}, "in_rev-vdW-DF2": {"bonded": "it lies clear of the slab", "bonded_on_the_clean_face": "no bond to the slab", "bonds_to_the_slab_Å": "none, and the nearest contact is 3.56 Å", "own_bonds_Å": {"F1–Si2": 1.57, "Si2–F3": 1.58, "Si2–F4": 1.57, "Si2–F5": 1.57}, "bader_charge_e": 0.0, "bader_charges_e": {"F1": -0.83, "Si2": 3.31, "F3": -0.83, "F4": -0.83, "F5": -0.83}, "work_function_eV": {"the_layer_alone": 6.33, "with_it": 6.27}, "wavenumbers_cm-1": "8 20 23 34 43 48 251 253 366 368 369 755 974 981 994", "to_the_nearest_spectators_Å": ["F3–F(l) 2.93", "F1–F(l) 3.02", "F1–F(l) 3.03"], "structure_Å": "F1 0.00 0.00 3.07; Si2 -0.35 1.45 3.56; F3 -1.63 1.96 2.79; F4 -0.64 1.44 5.10; F5 0.86 2.41 3.25; F(l) -0.51 2.42 0.12; F(l) 0.91 -1.28 0.49; F(l) -1.19 0.01 0.28"}, "doubts": ["Some of these results are doubtful; see the notes after them."], "notes_on_the_results": {"doubts": ["SiF4*, with the layer, moves an atom of the slab by about 1.17 Å, so it doesn't simply lie on the face as that was cut."]}, "run_times": ["a search for a fragment's layers with the learned potential PET-MAD (104 atoms): 5,550 s on 16 vCPUs (AMD EPYC).", "anneals by molecular dynamics, and relaxations with a learned potential, and not DFT (92 atoms): 136 s on one shared H100.", "relaxations with a learned potential, and not DFT, 2 runs (92 to 97 atoms): 2 s each on one shared H100.", "rev-vdW-DF2 relaxation of a slab in our DFT code, 10 runs (92 to 97 atoms): 68 to 331 s each on 16 vCPUs (AMD EPYC, Intel Xeon).", "rev-vdW-DF2 single point on a slab in our DFT code, with a search for lower electronic states, 6 runs (92 to 97 atoms): 50 to 587 s each on 16 vCPUs (AMD EPYC, Intel Xeon).", "a search for a fragment's poses with the learned potential PET-MAD (77 atoms): 509 s on 16 vCPUs (AMD EPYC).", "a search for a fragment's poses among spectators with the learned potential PET-MAD (97 atoms): 1,089 s on 16 vCPUs (Intel Xeon).", "r²SCAN+rVV10 single point on a slab in our DFT code, with a search for lower electronic states, 3 runs (92 to 97 atoms): 194 to 577 s each on 16 vCPUs (AMD EPYC, Intel Xeon).", "optB88-vdW single point on a slab in our DFT code, with a search for lower electronic states, 3 runs (92 to 97 atoms): 60 to 208 s each on 16 vCPUs (AMD EPYC, Intel Xeon).", "RPBE single point on a slab in our DFT code, with a search for lower electronic states, 3 runs (92 to 97 atoms): 53 to 93 s each on 16 vCPUs (AMD EPYC, Intel Xeon).", "rev-vdW-DF2 force constants of an adsorbate by finite differences in our DFT code (97 atoms): 424 s on 16 vCPUs (AMD EPYC)."]}